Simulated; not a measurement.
{"title": "Selective deposition: the packing of a layer of tBuCOOH [pivalic acid] on amorphous Si₃N₄ with 4.3 NH₂ and 4.3 NH per nm²", "series": [{"series": "Selective deposition: a layer of tBuCOOH [pivalic acid] on each surface", "what_changes": "the surface"}, {"series": "Selective deposition: a layer of each inhibitor on amorphous Si₃N₄ with 4.3 NH₂ and 4.3 NH per nm²", "what_changes": "the inhibitor"}], "layer": "a layer of C₅H₉O₂ from tBuCOOH, held by O–Si bonds, in place of some of the face's NH₂", "equation": "tBuCOOH + NH₂* → C₅H₉O₂* + NH₃", "notation": "A star marks what is bound to the surface.", "method": {"slab": "The slab was cut from a glass that learned NEP potentials quenched from the melt, and that r²SCAN+rVV10 relaxed to zero stress. Its lower part is held, and the cut bonds there are capped with H. The learned PET-MAD-S 1.6 annealed both the glass and the slab's top, and r²SCAN+rVV10 then chose among several forms. For this record DFT relaxed all but the 39 held atoms of the slab's 105 (Si₃₁N₄₆H₂₈), in a periodic cell of 10.73 by 10.87 Å at 87° (1.16 nm²) that is 27.5 Å high.", "dft": "Plane-wave PAW DFT, with a cutoff of 540 eV (around which the plane waves fade out), the Γ point alone, Gaussian smearing of 0.01 eV and a dipole correction. Each gas is one molecule in a box, at the same cutoff. Structures were converged on r²SCAN+rVV10's own forces, nearly always to 0.04 eV/Å, and to 0.1 unless a doubt says otherwise, by our optimiser, in which a learned potential only chooses the next point. Each energy is then a single point with a search for lower electronic states, magnetic ones included. The values in HSE06-D3(BJ), optB88-vdW, rev-vdW-DF2 and ωB97M-V are such single points on r²SCAN+rVV10's structures, and not those methods' own minima or saddles.", "form": "Its form is the product of a first reaction on the clean face: condensation of its O–H with the face's N–H group. Our rule on r²SCAN+rVV10's rates picked it as the likeliest to last, of the forms that were calculated.", "search": "Molecules were added one at a time, from 405 starts in all, which the potential PET-MAD (PET-MAD-S 1.6, learned from r²SCAN without spin), with D3(BJ) added, relaxed and ranked. In that search each took the lowest site that was left, and the earlier ones kept theirs, though DFT may have preferred other sites at each coverage. The best were also annealed from 450 K with a second learned potential. At each listed coverage DFT took a few steps from the best few of each search, and relaxed the lowest. A lower packing may exist."}, "known_errors": ["This method's transition states missed our check against measurements: r²SCAN+rVV10 put 18 of 19, mostly of small molecules on silicon and metals, lower against the gas than experiments do, and was off by 0.38 eV on average (76% of their mean size, or 3.7 decades in a rate at 250 °C), and rev-vdW-DF2 by 0.30 eV (59%). A second check judged r²SCAN+rVV10's mean errors by pass marks that we fixed beforehand. Its measurements are mostly of small molecules, and its desorptions mostly of weakly bound ones, near 200 K. The 55 free-energy barriers to desorption from metals were 22% off, mostly too high, which passes, but is no better than guessing one value for all (rev-vdW-DF2 was 30% off, mostly too low, and misses). Without Au and Ag r²SCAN+rVV10's error is 32%, which would miss. The 31 on bare oxides and graphite were 18% off, which passes (rev-vdW-DF2 was 29% off, and misses). The 20 prefactors of desorption were 1.5 decades off, mostly too high, which only just passes, but is no better than guessing one value for all. The 16 free-energy barriers to a first reaction on metals were 26% off, mostly too low, which misses (rev-vdW-DF2 was 26% off, mostly too low, and misses). The 14 free-energy barriers to a layer's decomposition on metals were 51% off, mostly too high, which misses, and is no better than guessing one value for all (rev-vdW-DF2 was 50% off, and misses). The worst was four times too high, in a perfect layer that left its fragments no free site, and 3 more layers gave no value. The 10 chances that a precursor reacts at a collision were 4.2 decades off, too high in 8, which misses, and is no better than guessing one value for all (rev-vdW-DF2 was 4.0 decades off, too high in 8, and misses). About half of those references are our estimates from the dose that saturates a face, whereas the calculation is for its best site. The 12 chances that H₂ or CH₄ reacts at a collision with a metal were 1.6 decades off, too high in 12, which passes (rev-vdW-DF2 was 1.0 decades off, too high in 10, and passes). The 43 full layers' densities were 27% off, which misses. On metals the outcome was right for 42 of 43 molecules that react on heating, and 18 of 27 that leave whole, which misses. Another 5 of its slowest cases hadn't ended. No rate was checked for a precursor of Mo, Ru or Hf, on a native oxide, or for any precursor on a layer.", "Of 30 random early layers that were searched again, twice as hard and from another seed, 28 (nine on conductors) were compared in r²SCAN+rVV10, as the other two had since been given another form. The full layer's count changed in 10 (36%), by one molecule in seven and by two in three, so its density is rough. At the same coverage the mean energy of adding moved by 0.05 eV on average (4% of its mean size), either way. The first molecule's moved by over 0.1 eV in five, and by 0.69 eV (32%) at most.", "This is one patch of 1.2 nm² of one glass, whose sites differ from each other and from other patches'. Its top has tetrahedra that share an edge, which may be unusually reactive.", "Every molecule takes one form, that of the first on the clean face, and counts only if it lies about as close to the face as that. Later reactions, such as further bonds to the face or cross-links, are left out, as are the barriers to adding each molecule. The cell holds a whole number of molecules, so the density comes in steps of 0.86 per nm². A real layer has disorder and gaps that so small a cell can't show.", "Energies are electronic ones, extrapolated to no smearing, with no zero-point, thermal or entropy terms and no spin–orbit coupling. They hold for this slab and coverage, and the slab's size wasn't varied for this case.", "These are calculated steps on ideal slabs, and no forecast of whether or where a film grows, even where the methods agree. A rule that we built on such steps called 22 of 50 published cases of selective deposition rightly (44%), where always saying “no selectivity” gets 25.", "The Si₃N₄ slab isn't in its lowest form. The values here count from the slab as it was prepared, unless they say otherwise."], "coverages": {"about": "An energy of adding is the equation's, for each molecule that was added since the row before, and is negative where that is favourable. Heights are those of each molecule's top atom above the clean face's four highest heavy atoms. The hidden share and the widest opening (a circle's diameter) are of the molecules' van der Waals spheres, seen from straight above. The spacing is the mean distance to the nearest molecule's foot. Charges are Bader's, for each molecule's largest fragment. All but the energies are r²SCAN+rVV10's.", "in_order": [{"molecules": 0, "per_nm2": 0.0, "protons_on_the_face": {"N–H": 15}, "dipole_e_Å": 0.48, "levels_from_the_vacuum_eV": {"highest_filled": -4.53, "lowest_empty": -0.76}}, {"molecules": 1, "per_nm2": 0.9, "energy_of_adding_eV": {"r²SCAN+rVV10": -0.86, "rev-vdW-DF2": -0.8, "optB88-vdW": -0.97, "HSE06-D3(BJ)": -0.87, "ωB97M-V": -0.93}, "bonds_to_the_face": {"O–Si": {"for_each_molecule": 1.0, "mean_Å": 1.71}}, "heights_Å": [3.8], "spacing_Å": 10.7, "hidden_share": 0.26, "widest_opening_Å": 8.4, "charge_e": -0.88, "protons_on_the_face": {"N–H": 13}, "dipole_e_Å": 0.41, "levels_from_the_vacuum_eV": {"highest_filled": -4.62, "lowest_empty": -0.74}}, {"molecules": 2, "per_nm2": 1.7, "bonds_to_the_face": {"O–Si": {"for_each_molecule": 1.0, "mean_Å": 1.7}}, "hydrogen_bonds": {"the face's N–H to its O": {"for_each_molecule": 0.5, "mean_Å": 2.23}}, "heights_Å": [3.9, 4.3], "spacing_Å": 5.7, "hidden_share": 0.5, "widest_opening_Å": 5.3, "charge_e": -0.87, "protons_on_the_face": {"N–H": 11}, "dipole_e_Å": 0.37, "levels_from_the_vacuum_eV": {"highest_filled": -4.73, "lowest_empty": -0.75}}, {"molecules": 3, "per_nm2": 2.6, "bonds_to_the_face": {"O–Si": {"for_each_molecule": 1.0, "mean_Å": 1.69}}, "hydrogen_bonds": {"the face's N–H to its O": {"for_each_molecule": 0.7, "mean_Å": 2.17}}, "heights_Å": [3.8, 4.3, 4.6], "spacing_Å": 4.1, "hidden_share": 0.75, "widest_opening_Å": 4.0, "charge_e": -0.87, "protons_on_the_face": {"N–H": 9}, "dipole_e_Å": 0.29, "levels_from_the_vacuum_eV": {"highest_filled": -4.79, "lowest_empty": -0.86}}, {"molecules": 4, "per_nm2": 3.4, "is": "the full layer", "bonds_to_the_face": {"O–Si": {"for_each_molecule": 1.0, "mean_Å": 1.69}}, "hydrogen_bonds": {"the face's N–H to its O": {"for_each_molecule": 0.5, "mean_Å": 2.23}}, "heights_Å": [3.7, 4.0, 4.1, 5.0], "spacing_Å": 4.2, "hidden_share": 0.94, "widest_opening_Å": 0.9, "charge_e": -0.86, "protons_on_the_face": {"N–H": 7}, "dipole_e_Å": 0.15, "levels_from_the_vacuum_eV": {"highest_filled": -5.04, "lowest_empty": -1.04}}, {"molecules": 5, "per_nm2": 4.3, "is": "one more than the full layer", "bonds_to_the_face": {"O–Si": {"for_each_molecule": 1.0, "mean_Å": 1.68}}, "hydrogen_bonds": {"the face's N–H to its O": {"for_each_molecule": 0.6, "mean_Å": 2.21}}, "heights_Å": [3.4, 3.8, 4.0, 4.4, 4.9], "spacing_Å": 3.4, "hidden_share": 0.99, "widest_opening_Å": 0.4, "charge_e": -0.86, "protons_on_the_face": {"N–H": 5}, "dipole_e_Å": 0.13, "levels_from_the_vacuum_eV": {"highest_filled": -4.99, "lowest_empty": -1.27}}]}, "full_layer": {"criterion": "By our own criterion the layer is full once further molecules would each gain over 0.6 eV less than the first, on average. That includes 0.1 eV, as its first molecule lies deeper than in the separate calculation on the clean face. The rest is the least limit that we use.", "molecules": 4, "per_nm2": 3.4, "count_by_each_method_among_the_listed_coverages": {"r²SCAN+rVV10": 4, "rev-vdW-DF2": 3, "optB88-vdW": 4, "HSE06-D3(BJ)": 3, "ωB97M-V": 4}}, "values": [{"quantity": "the energy of adding the first molecule", "eV": {"r²SCAN+rVV10": -0.86, "rev-vdW-DF2": -0.8, "optB88-vdW": -0.97, "HSE06-D3(BJ)": -0.87, "ωB97M-V": -0.93}, "agreement": "The slab's 5 methods with dispersion agree on the sign, and span 0.17 eV, or 20% of r²SCAN+rVV10's value."}, {"quantity": "the mean energy of adding a molecule, up to the full layer", "eV": {"r²SCAN+rVV10": -0.64, "rev-vdW-DF2": -0.55, "optB88-vdW": -0.76, "HSE06-D3(BJ)": -0.61, "ωB97M-V": -0.73}, "agreement": "The slab's 5 methods with dispersion agree on the sign, and span 0.21 eV, or 33% of r²SCAN+rVV10's value."}], "structure": {"about": "The full layer as r²SCAN+rVV10 relaxed it, in Å, without the hydrogens on carbon. The vacuum lies along +z.", "cell_in_the_plane": [[10.73, 0.0], [0.59, 10.85]], "molecules": ["C -0.27 6.27 15.95; C 1.17 5.78 16.09; C 1.14 4.42 16.81; C 2.00 6.76 16.91; C 1.85 5.57 14.74; O 1.11 4.82 13.90; O 2.94 6.00 14.44", "C 7.04 9.25 17.34; C 6.54 8.29 16.26; C 5.09 8.64 15.88; C 6.59 6.85 16.77; C 7.49 8.35 15.07; O 7.08 7.65 13.98; O 8.56 8.93 15.11", "C -0.86 1.26 17.01; C 0.60 0.82 17.05; C 0.67 -0.70 16.92; C 1.26 1.25 18.36; C 1.40 1.35 15.87; O 0.67 1.55 14.75; O 2.59 1.53 15.89", "C 5.27 2.17 17.45; C 5.73 2.94 16.22; C 7.08 3.61 16.52; C 4.69 3.98 15.80; C 5.91 1.99 15.05; O 6.29 2.62 13.91; O 5.75 0.80 15.10"], "atoms_of_the_face_that_they_are_bonded_to": "Si 6.46 1.68 12.51; Si 1.41 4.23 12.34; Si 7.94 7.53 12.53; Si 1.27 1.37 13.20"}, "run_times": ["search for a layer's packing with the learned potential PET-MAD and D3(BJ), 5 runs (121 to 185 atoms): 236 to 851 s each on 32 vCPUs (AMD EPYC, Intel Xeon).", "r²SCAN+rVV10 relaxation, with the learned potential PET-MAD choosing the steps, 3 runs (105 to 144 atoms): 14 to 156 s each on 16 vCPUs (AMD EPYC).", "r²SCAN+rVV10 single point, with a search for lower electronic states, 8 runs (105 to 170 atoms): 32 to 86 s each on 16 vCPUs (AMD EPYC, Intel Xeon).", "anneals by molecular dynamics, and relaxations with a learned potential, and not DFT, 5 runs (118 to 170 atoms): 134 to 202 s each on one shared H100.", "r²SCAN+rVV10 start of a relaxation, with the learned potential PET-MAD choosing the steps, 25 runs (118 to 170 atoms): 29 to 116 s each on 16 vCPUs (AMD EPYC, Intel Xeon).", "r²SCAN+rVV10 relaxation of a molecule in the DFT code, with the learned potential PET-MAD choosing the steps, 2 runs (4 to 17 atoms): 28 to 39 s each on 8 vCPUs (AMD EPYC, Intel Xeon).", "r²SCAN+rVV10 single point of a molecule in the DFT code, with a search for lower electronic states, 2 runs (4 to 17 atoms): 29 to 31 s each on 8 vCPUs (AMD EPYC, Intel Xeon).", "search for a layer's weakest molecule with the learned potential PET-MAD and D3(BJ) (169 atoms): 91 s on 16 vCPUs (AMD EPYC).", "rev-vdW-DF2 single point, with a search for lower electronic states, 7 runs (105 to 170 atoms): 25 to 48 s each on 16 vCPUs (AMD EPYC).", "optB88-vdW single point, with a search for lower electronic states, 7 runs (105 to 170 atoms): 28 to 58 s each on 16 vCPUs (AMD EPYC).", "HSE06-D3(BJ) single point, with a search for lower electronic states, 7 runs (105 to 170 atoms): 12 to 18 s each on one H200.", "ωB97M-V single point, with a search for lower electronic states, 7 runs (105 to 170 atoms): 21 to 31 s each on one H200.", "rev-vdW-DF2 single point of a molecule in the DFT code, with a search for lower electronic states, 2 runs (4 to 17 atoms): 14 to 24 s each on 8 vCPUs (AMD EPYC, Intel Xeon).", "optB88-vdW single point of a molecule in the DFT code, with a search for lower electronic states, 2 runs (4 to 17 atoms): 22 to 24 s each on 8 vCPUs (AMD EPYC, Intel Xeon).", "HSE06-D3(BJ) single point of a molecule in the DFT code, with a search for lower electronic states, 2 runs (4 to 17 atoms): 15 to 43 s each on 8 vCPUs (AMD EPYC, Intel Xeon).", "ωB97M-V single point of a molecule in the DFT code, with a search for lower electronic states, 2 runs (4 to 17 atoms): 55 to 82 s each on 8 vCPUs (AMD EPYC, Intel Xeon)."]}